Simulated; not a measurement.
{"material": "amorphous SiO₂/largely crystalline HfO₂ with an oxide layer of 50% Nd and 50% Sc", "family": "dipole layers between amorphous silica and largely crystalline hafnia", "design": {"dopant": "Sc", "codopant": "Nd", "share": 50}, "added_cations_1e14_per_cm2": {"Nd": 3.63, "Sc": 3.63}, "method": "Learned potentials made this structure. NEP89 quenched the two films, and PET-MAD relaxed them, and then, with every mass set to 25 u, melted the middle of the stack at 5000 K, held it at 3200 K for 4.5 ps, cooled it to 1400 K in 9 ps and then to 100 K, and relaxed it. r²SCAN in our DFT code at 500 eV (PAW, Γ point, dipole correction) then relaxed it for up to 12 steps, towards 0.12 eV/Å. Atoms tagged 0 stayed where the potentials put them, and those tagged 2 moved as one body. The undoped stacks' and crystalline oxides' values were calculated beforehand in our DFT code, with the same PAW files. A threshold shift is the vacuum step of a blank, which is the same stack with a layer of HfO₂, less this stack's. The learned potential is poor for open 4f shells, so it melted La in place of Nd, and only the DFT relaxation tells the two apart. There Nd is trivalent, with its 4f electrons held in the core, so their levels are left out of the gap.", "check_against_measurements": "This method missed its check: for six elements, differences between mean shifts were 0.32 V off, where 0.25 was allowed and predicting no change gives 0.44. That supports a large change's direction, and not its size. The other quantities are unchecked. No measured shift was compared for Nd. Measured with Sc alone, in other stacks: −0.05 V for a whole film of its oxide, with fixed charge taken out (Adachi et al., ECS Transactions 11(4), 157, 2007).", "limits": "There is no silicon channel, gate metal or fixed charge, and the layer was put at the interface by hand. The potentials have no explicit long-range electrostatics. PET-MAD's energies favour large dipoles more than r²SCAN's do, so it probably exaggerates differences between layers. The slab's free faces can set its gap. The melt's height is fixed by an assumed volume for each oxide, which the added thickness mostly repeats.", "note": "This is one small glass. Its step scatters from glass to glass by 0.6 to 1.2 V, depending on the layer, so only the mean of many is a prediction. A state's shares are as our DFT code divides it among the atoms, and another division would give other shares.", "caution": "Some of these results are doubtful; see the notes after them.", "zero_of_the_shifts": "The blank only adds HfO₂ to HfO₂, which should shift nothing, yet its vacuum step lies 0.26 ± 0.05 V from that of the stack with no layer, for an unknown cause. So the zero of these shifts is unsure by about that much, and those from the blank were mostly more negative than the measured ones.", "threshold_shift_of_all_cells_V": {"mean": -0.433, "standard_error": 0.063, "cells": 128, "mean_from_the_stack_with_no_layer": -0.168}, "r2SCAN": {"vacuum_step_hafnia_less_silica_eV": -2.146, "slab_gap_eV": 3.393, "highest_filled_state_shares": {"O": 0.94, "Si": 0.01, "Hf": 0.0, "Sc": 0.03, "Nd": 0.02}, "lowest_empty_state_shares": {"O": 0.45, "Si": 0.0, "Hf": 0.55, "Sc": 0.0, "Nd": 0.0}, "threshold_shift_V": 0.879, "largest_force_left_eV_per_angstrom": 0.105, "dopants": {"Nd": {"effective_coordination_number": 5.36, "oxygen_bond_angstrom": 2.427, "share_of_its_oxygens_on_Si": 0.44, "share_of_its_oxygens_on_Hf": 0.5}, "Sc": {"effective_coordination_number": 4.51, "oxygen_bond_angstrom": 2.032, "share_of_its_oxygens_on_Si": 0.5, "share_of_its_oxygens_on_Hf": 0.39}}, "Si_O_Si_bridges": 40, "oxygens_on_one_Si": 16, "O_O_bonds": 0}, "structure_from_the_learned_potentials": {"cell_angstrom": [10.5, 10.5, 29.0], "elements": "O O Si O O O O O O Si Si O Si Si Si O O O Si O O O Si O O O Si Si O O Si O O O Si O Si O O Si O O O O O Si O Si O Si Si O O Si Si Si O O O O O Si O O O O Si Si O O O O Hf O O Hf Hf O O Hf O O O Hf O O O O O O O O O Hf O O O Hf Hf O O Hf O Hf O O Hf O Hf O Hf O O O Hf O Hf Hf O O O O O Hf Hf O Hf Hf Hf Hf O O O O O O Hf O O O O Hf O O O O O Sc O O O Sc Nd O O Nd Sc O Nd O O O Sc Nd", "tags": "01111011100000101111101111100001011011100010001001100011011011101101010121122121111122211211222211222111122221212111122222112112111111221122222211111111111111111111", "positions_angstrom": [[4.499, 5.243, 8.035], [1.9, 2.757, 9.83], [5.77, 4.497, 12.049], [8.847, 6.728, 13.695], [9.885, 9.139, 11.703], [5.368, 9.921, 7.865], [9.478, 2.962, 13.975], [8.991, 0.43, 9.959], [5.835, 4.713, 10.436], [0.792, 3.009, 8.685], [7.914, 2.068, 6.411], [8.447, 5.785, 8.544], [2.76, 0.124, 5.671], [0.438, 2.083, 5.901], [7.916, 6.949, 9.561], [2.792, 8.955, 5.257], [0.717, 9.672, 9.596], [8.163, 6.641, 11.154], [3.731, 2.731, 13.321], [8.771, 8.348, 9.345], [0.292, 6.763, 11.951], [0.823, 3.657, 5.516], [7.409, 4.983, 16.82], [6.03, 1.065, 9.878], [8.424, 6.24, 16.981], [8.198, 2.324, 11.6], [1.719, 2.086, 11.296], [3.788, 9.513, 8.058], [1.086, 4.467, 7.967], [6.609, 2.054, 5.406], [2.963, 7.455, 6.088], [6.31, 6.995, 9.288], [4.731, 3.863, 5.781], [7.133, 4.201, 12.919], [5.097, 5.853, 9.456], [4.02, 1.155, 5.252], [2.096, 9.784, 10.451], [5.141, 5.828, 12.751], [2.822, 7.021, 13.637], [8.201, 5.135, 7.087], [9.337, 1.757, 5.658], [6.716, 5.608, 6.518], [0.165, 1.771, 11.57], [8.079, 3.522, 7.115], [2.84, 0.066, 7.29], [6.01, 0.874, 8.28], [3.973, 1.316, 14.034], [5.057, 2.26, 5.938], [9.622, 5.495, 6.317], [9.398, 1.858, 10.567], [8.591, 3.484, 12.766], [3.342, 8.028, 7.565], [1.396, 0.926, 5.21], [5.08, 5.308, 6.506], [0.567, 8.282, 12.437], [9.309, 6.168, 12.253], [7.493, 1.018, 7.602], [2.422, 0.636, 11.27], [7.211, 9.9, 12.083], [1.676, 6.366, 6.105], [3.871, 6.478, 10.225], [7.732, 0.547, 15.464], [9.824, 2.92, 9.429], [4.261, 6.503, 5.708], [3.431, 9.498, 9.634], [8.409, 1.642, 19.246], [0.707, 5.04, 6.454], [9.652, 9.468, 10.128], [0.707, 1.94, 7.483], [2.36, 2.942, 12.481], [5.08, 1.998, 7.551], [1.995, 8.661, 11.648], [9.019, 4.677, 22.251], [7.41, 4.418, 18.378], [6.747, 0.739, 16.854], [3.767, 2.09, 23.356], [7.267, 2.091, 23.358], [1.796, 9.613, 16.376], [5.516, 6.039, 23.731], [1.922, 5.055, 17.737], [5.443, 9.448, 20.212], [9.049, 9.534, 20.148], [9.109, 1.141, 16.22], [0.091, 8.187, 19.56], [0.263, 8.813, 21.975], [9.02, 3.235, 23.78], [3.767, 8.813, 21.972], [4.016, 0.822, 17.089], [4.721, 8.857, 12.776], [3.771, 6.091, 21.772], [5.78, 6.993, 19.175], [6.891, 1.352, 14.351], [7.261, 8.812, 21.973], [9.012, 9.925, 22.258], [7.265, 6.093, 21.772], [9.012, 0.791, 23.73], [1.955, 4.105, 20.07], [10.123, 3.184, 15.852], [5.515, 9.929, 22.261], [7.271, 3.562, 21.964], [2.016, 3.232, 23.774], [0.43, 2.518, 19.772], [7.205, 9.291, 18.307], [7.261, 8.092, 19.893], [9.088, 4.005, 20.249], [0.267, 6.093, 21.771], [5.52, 4.679, 22.249], [5.516, 0.794, 23.737], [0.264, 7.336, 23.361], [10.007, 8.879, 17.803], [3.765, 7.337, 23.361], [1.31, 2.113, 16.086], [9.011, 8.481, 23.785], [5.453, 4.166, 20.236], [8.872, 0.114, 18.078], [9.504, 4.585, 12.012], [4.712, 6.863, 17.309], [0.265, 2.09, 23.354], [2.015, 6.037, 23.727], [3.769, 3.561, 21.962], [2.015, 0.79, 23.728], [0.263, 0.842, 21.771], [8.913, 6.966, 19.806], [7.179, 3.072, 19.827], [7.262, 7.337, 23.362], [5.861, 5.288, 16.422], [1.945, 0.778, 17.346], [2.015, 9.924, 22.256], [3.822, 7.935, 19.919], [3.786, 3.052, 19.65], [3.262, 6.388, 18.825], [0.16, 3.66, 18.147], [0.226, 0.863, 18.538], [3.089, 6.025, 16.387], [3.773, 0.842, 21.773], [2.015, 8.48, 23.783], [5.456, 10.446, 18.294], [0.576, 6.479, 18.455], [7.262, 0.843, 21.774], [0.267, 3.562, 21.96], [5.512, 8.484, 23.79], [2.019, 4.676, 22.249], [9.016, 6.039, 23.729], [5.518, 3.237, 23.775], [5.503, 1.789, 19.231], [3.525, 3.692, 17.824], [2.319, 1.651, 19.389], [3.774, 7.383, 11.938], [8.066, 3.763, 16.029], [0.53, 5.008, 16.064], [4.98, 3.037, 12.251], [6.374, 1.0, 11.83], [6.891, 8.288, 13.497], [4.22, 8.775, 18.071], [4.927, 7.701, 15.468], [10.181, 7.53, 15.81], [4.037, 5.918, 14.585], [3.902, 3.862, 14.471], [3.167, 9.328, 14.552], [2.009, 8.827, 20.072], [0.699, 8.656, 13.971], [8.042, 9.473, 15.225], [9.362, 5.334, 18.717], [5.215, 2.511, 15.967]]}, "structure_after_r2SCAN": {"cell_angstrom": [10.5, 10.5, 29.0], "elements": "O O Si O O O O O O Si Si O Si Si Si O O O Si O O O Si O O O Si Si O O Si O O O Si O Si O O Si O O O O O Si O Si O Si Si O O Si Si Si O O O O O Si O O O O Si Si O O O O Hf O O Hf Hf O O Hf O O O Hf O O O O O O O O O Hf O O O Hf Hf O O Hf O Hf O O Hf O Hf O Hf O O O Hf O Hf Hf O O O O O Hf Hf O Hf Hf Hf Hf O O O O O O Hf O O O O Hf O O O O O Sc O O O Sc Nd O O Nd Sc O Nd O O O Sc Nd", "tags": "01111011100000101111101111100001011011100010001001100011011011101101010121122121111122211211222211222111122221212111122222112112111111221122222211111111111111111111", "positions_angstrom": [[4.499, 5.243, 8.035], [1.861, 2.715, 9.847], [5.538, 4.312, 12.032], [8.7, 6.626, 13.691], [9.806, 9.123, 11.646], [5.368, 9.921, 7.865], [9.183, 2.715, 13.866], [8.944, 0.382, 9.842], [5.658, 4.61, 10.443], [0.792, 3.009, 8.685], [7.914, 2.068, 6.411], [8.447, 5.785, 8.544], [2.76, 0.124, 5.671], [0.438, 2.083, 5.901], [7.847, 6.906, 9.56], [2.792, 8.955, 5.257], [0.659, 9.563, 9.528], [8.03, 6.579, 11.165], [3.542, 2.501, 13.318], [8.693, 8.292, 9.327], [0.129, 6.69, 11.893], [0.823, 3.657, 5.516], [6.879, 4.662, 16.638], [5.991, 1.058, 9.865], [7.896, 5.902, 16.871], [8.07, 2.252, 11.451], [1.593, 1.984, 11.27], [3.788, 9.513, 8.058], [1.086, 4.467, 7.967], [6.609, 2.054, 5.406], [2.963, 7.455, 6.088], [6.246, 6.92, 9.307], [4.731, 3.863, 5.781], [6.939, 4.074, 12.835], [5.019, 5.809, 9.474], [4.02, 1.155, 5.252], [2.021, 9.684, 10.407], [4.863, 5.61, 12.764], [2.515, 6.828, 13.592], [8.201, 5.135, 7.087], [9.337, 1.757, 5.658], [6.716, 5.608, 6.518], [0.035, 1.686, 11.503], [8.079, 3.522, 7.115], [2.84, 0.066, 7.29], [6.01, 0.874, 8.28], [3.637, 1.102, 14.099], [5.057, 2.26, 5.938], [9.622, 5.495, 6.317], [9.309, 1.814, 10.458], [8.386, 3.365, 12.661], [3.342, 8.028, 7.565], [1.396, 0.926, 5.21], [5.08, 5.308, 6.506], [0.431, 8.206, 12.376], [9.172, 6.075, 12.246], [7.493, 1.018, 7.602], [2.291, 0.538, 11.238], [7.065, 9.65, 11.863], [1.676, 6.366, 6.105], [3.779, 6.456, 10.198], [7.183, 0.317, 15.284], [9.796, 2.915, 9.383], [4.261, 6.503, 5.708], [3.389, 9.461, 9.627], [7.932, 1.348, 19.154], [0.707, 5.04, 6.454], [9.588, 9.423, 10.064], [0.707, 1.94, 7.483], [2.182, 2.81, 12.499], [5.08, 1.998, 7.551], [1.879, 8.56, 11.611], [8.35, 4.297, 22.118], [6.801, 4.003, 18.17], [6.083, 0.451, 16.601], [3.099, 1.71, 23.223], [6.599, 1.711, 23.225], [1.186, 9.066, 16.373], [4.848, 5.66, 23.598], [1.348, 4.732, 17.653], [4.8, 9.144, 20.076], [8.368, 9.196, 20.019], [8.502, 0.902, 16.152], [-0.573, 7.876, 19.409], [-0.405, 8.434, 21.842], [8.351, 2.855, 23.647], [3.098, 8.433, 21.839], [3.355, 0.364, 16.903], [4.51, 8.628, 12.901], [3.102, 5.711, 21.639], [5.15, 6.657, 19.127], [6.584, 1.08, 14.021], [6.593, 8.432, 21.84], [8.343, 9.546, 22.125], [6.596, 5.713, 21.639], [8.344, 0.411, 23.597], [1.332, 3.745, 19.95], [9.606, 2.874, 15.775], [4.846, 9.55, 22.128], [6.603, 3.183, 21.831], [1.348, 2.853, 23.641], [-0.319, 2.095, 19.593], [6.56, 8.977, 18.155], [6.633, 7.785, 19.769], [8.418, 3.707, 20.113], [-0.401, 5.714, 21.638], [4.851, 4.299, 22.116], [4.847, 0.414, 23.604], [-0.405, 6.956, 23.228], [9.315, 8.533, 17.652], [3.097, 6.957, 23.228], [0.715, 1.672, 16.034], [8.342, 8.101, 23.652], [4.81, 3.755, 20.108], [8.225, -0.224, 17.903], [9.358, 4.492, 12.035], [4.136, 6.504, 17.272], [-0.403, 1.71, 23.222], [1.346, 5.658, 23.594], [3.101, 3.182, 21.829], [1.347, 0.411, 23.595], [-0.406, 0.462, 21.638], [8.272, 6.644, 19.681], [6.561, 2.737, 19.664], [6.593, 6.957, 23.229], [5.319, 4.995, 16.305], [1.299, 0.293, 17.256], [1.346, 9.545, 22.123], [3.149, 7.619, 19.804], [3.098, 2.656, 19.579], [2.632, 6.047, 18.756], [-0.475, 3.303, 18.027], [-0.403, 0.386, 18.445], [2.571, 5.64, 16.305], [3.104, 0.462, 21.64], [1.346, 8.1, 23.65], [4.82, 10.077, 18.108], [-0.021, 6.174, 18.35], [6.594, 0.463, 21.641], [-0.401, 3.183, 21.827], [4.844, 8.104, 23.657], [1.35, 4.297, 22.116], [8.347, 5.66, 23.596], [4.849, 2.857, 23.642], [4.892, 1.456, 18.964], [2.932, 3.308, 17.73], [1.656, 1.272, 19.237], [3.559, 7.217, 11.959], [7.558, 3.477, 15.822], [0.042, 4.7, 15.997], [4.779, 2.838, 12.246], [6.34, 0.838, 11.814], [6.714, 8.097, 13.296], [3.571, 8.424, 17.994], [4.388, 7.451, 15.544], [9.95, 7.306, 15.719], [3.687, 5.67, 14.545], [3.672, 3.624, 14.475], [2.895, 9.064, 14.588], [1.34, 8.518, 19.964], [0.523, 8.533, 13.923], [7.526, 9.239, 15.12], [8.755, 5.032, 18.567], [4.498, 2.267, 16.133]]}, "notes_on_the_results": {"known_limit": "Where our DFT code holds a lanthanide's 4f shell in the core, it uses pslibrary's PAW files with an added f projector. That projector was set by agreement with VASP, so a repeat in VASP isn't wholly independent. "}, "run_times": ["melt and quench of 2 cells with the learned potential PET-MAD, 64 runs (164 atoms): 2,202 to 6,378 s each on 4 vCPUs (AMD EPYC, Intel Xeon).", "r²SCAN relaxation in our DFT code, 128 runs (164 atoms): 132 to 704 s each on 16 vCPUs (AMD EPYC, Intel Xeon).", "HSE06 single point in our DFT code, 4 runs (164 atoms): 435 to 778 s each on 16 vCPUs (AMD EPYC)."]}